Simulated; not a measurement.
{"formula": "MgHf3Zn4", "space_group": "Pmmm", "property": "optical response and colour of a metal", "method": {"name": "r²SCAN", "program": "dft", "known_error": "In our tests on 21 metals, its reflectance near 633 nm missed the measured one by 4 percentage points in the median, but by 19 to 28 in copper, TiN and AuAl₂, and in an earlier test by 38 in VN."}, "notes": ["The spectrum is that of independent particles, without local fields or spin–orbit coupling. The free electrons' damping isn't calculated, but taken as 0.1 eV. The transitions between bands are smeared by 0.1 eV, and their lifetimes, which would smooth peaks and dips, are left out.", "A reflectance is a flat surface's at normal incidence, and the colour is that of its mirror reflection in daylight. They and ε are means over polarisations. The film is free-standing and has that mean ε, and the sunlight is AM1.5G. The sphere is far smaller than the wavelength, and a value for a range is a mean over photon energy.", "The lowest plasmon is taken as the first energy at which ε₁ rises through zero with an ε₂ under 2, or under 5 if that zero is sharp. The strongest peak of energy loss can lie far higher. Over 8 eV ε₁ often grazes zero, so the plasmon can be many eV wide, and another zero could have counted. Its energy hasn't been tested against measurement."], "structure": {"cell": {"a": 3.367, "b": 4.544, "c": 9.162}, "sites": [["Mg", "1a", 0, 0, 0], ["Hf", "1c", 0, 0, 0.5], ["Hf", "2r", 0, 0.5, 0.2483], ["Zn", "1f", 0.5, 0.5, 0], ["Zn", "1h", 0.5, 0.5, 0.5], ["Zn", "2s", 0.5, 0, 0.2463]], "relaxed_in": "r²SCAN", "starting_structure": "a calculated one from the Alexandria database"}, "values": {"unscreened_plasma_energy_of_free_electrons_eV": 3.09, "least_unscreened_plasma_energy_over_polarisations_eV": 2.78, "polarisation_of_plasmon_and_onset": "along a", "lowest_plasmon_eV": 15.2, "interband_onset_eV": null, "reflectance_percent": {"450 nm": 55, "550 nm": 55, "633 nm": 56, "650 nm": 56}, "permittivity_at_633_nm": {"ε1": 2.4, "ε2": 24}, "interband_ε2": {"0.5 eV": 45, "0.75 eV": 38, "1 eV": 31, "1.25 eV": 34, "1.5 eV": 28, "2 eV": 23, "3 eV": 14, "5 eV": 7.6}, "colour_CIELAB": {"L*": 79, "a*": 0, "b*": 0, "C*": 0}, "sunlight_absorbed_by_an_opaque_piece_percent": 43, "daylight_through_a_10_nm_film_percent": 20, "width_of_hyperbolic_range_eV": 0.0, "absorption_of_a_small_sphere_in_water_um2_per_um3": {"400 to 700 nm": 14, "700 to 1350 nm": 4.3}, "mean_interband_ε2_from_800_to_2500_nm": 35}, "ground_state": {"method": "r²SCAN", "program": "dft", "energy_above_hull_meV_per_atom": 39, "magnetic_order": "none"}, "notes_on_the_results": {"notes": ["The free electrons' plasma energy is 3.09 eV (3.6 along a, 2.9 along b and 2.8 along c). The plasmon is given for light polarised along a, where the crystal conducts best. That polarisation's ε₁ first rises through zero at 0.52 eV, but with an ε₂ of 53 that is too damped to count as a plasmon. The lowest zero that is sharp, or has little loss, is the plasmon at 15.20 eV.", "For light polarised along a, the ε₂ of the transitions between bands is already over 1 at 0.3 eV, the lowest energy that is looked at, so no onset is given. A clear window, in which it stays under 1 just above the plasmon, is looked for only where the plasmon lies under 5 eV.", "At 633 nm, by axis, ε is −3.1 + 20i along a, 7.5 + 31i along b and 2.9 + 21i along c. Depending on the polarisation, it reflects 57% along a, 57% along b and 53% along c, a contrast of 5 points by the unrounded values.", "The absorption of a small sphere of it in water has no strong, clear peak between 0.5 and 5 eV, but rises to 69 μm² per μm³ by 5 eV. The sphere's plasmon needs ε₁ near −3.5 and a small ε₂.", "From 1.32 eV to 2.14 eV, ε₁ is negative for one polarisation and positive for another, and that is the widest of several such stretches. But to count as hyperbolic it has to be larger in size than ε₂ in both, and no such range is 0.05 eV wide. Within that stretch it comes nearest at 1.52 eV, where ε is −9.8 + 29i along a, 14 + 27i along b and −0.34 + 27i along c."]}, "run_times": {"this_property": ["r²SCAN single point with independent-particle optics (8 atoms, 420 k-points, 210-point k-mesh for the optics, 127 bands, k·p interpolation between the k-points): 53 s on 4 vCPUs (AMD EPYC)."]}}